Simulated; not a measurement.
{"step": "Hf(CH3OH)(MeCp)2N* → Hf(MeCp)2N* + CH3OH*", "abbreviations": {"MeCp": "methylcyclopentadienyl, C6H7"}, "face": "HfN(100)", "about": "Part of a network of reactions for the thermal atomic layer deposition of HfN on itself. The slab was cut from the crystal at rev-vdW-DF2's lattice (a = 4.529 Å), and is 6.9 Å thick, with its lowest 50% of atoms held and Hf and N outermost. In rev-vdW-DF2 it had the lowest surface energy of 6 endings with the film's own formula, of 6 low-index faces that aren't polar, each in its smallest cell. In rev-vdW-DF2's tests of this slab with Cl, CO and an adatom, a finer k-mesh than the energies' moved an energy of adsorption by up to 0.02 eV (1.1%), a wider cell (where the site was the same) by 0.01 eV (0.6%), and more held layers by 0.07 eV (3.0%), where the percentages are of those energies' mean size. Its low work function can bring the program's warning of density in the vacuum, but 7.5 Å more vacuum moved the energies of NH₃, NH₂ and Br by at most 0.001 eV (0.1% of their binding). Vibrations are taken on a rigid slab, so by the reduced mass the stretch of a bond to one of its N, other than H's, can be a quarter or more too low.", "method": "Plane-wave PAW DFT in our DFT code. rev-vdW-DF2 made the structures and vibrations, from starts that learned potentials proposed, and r²SCAN+rVV10, optB88-vdW and RPBE are single points on those structures. optB88-vdW is close kin to rev-vdW-DF2, so their agreement shows little, and RPBE has no dispersion, so it binds large fragments too weakly. A star marks what is adsorbed. Each fragment is alone in its cell on a clean face, where a film that grows is crowded and rough. Energies are electronic, with no zero-point energy unless they say so. The slab is Hf60N60, with its lowest 60 atoms held, in a cell of 1.54 nm² by 27.5 Å, with a dipole correction. Its k-mesh is 2×2 shifted for structures and 3×3 shifted for energies, which are extrapolated from a Gaussian smearing of 0.2 eV. Each energy had a search for lower electronic states. rev-vdW-DF2's also tested for a magnet, and the other methods have spin only where it found one. Wavenumbers are with the slab held still, so by the reduced mass the stretch of a bond to one of its atoms is too low, by up to about half where that atom is much the lighter. Reactants and products are each at their lowest found, and apart, from runs that aren't among those timed here. Atoms count as bonded within 1.22 times the sum of their covalent radii plus 0.1 Å, and hollows of different stacking aren't told apart.", "search": "The learned potential PET-MAD began 18 scans and 40 guesses with the bonds half made, and refined the lowest, which it also tried at 24 other places. Another learned potential climbed from 32 copies of the lowest tops. A second search began from a low pose of Hf(CH3OH)(MeCp)2N* that DFT had relaxed. DFT tried 6 of the lowest paths, and a lower one may exist. Moves between sites and conformers are taken to be faster than the step. One calculator jumped between all these structures, which is the likely cause of any warning on its trajectory's energy.", "known_errors": ["Against 15 barriers of small molecules on Ru, Rh, Ir and NiAl, derived from measurements (three are those of functionals that match molecular beams, one of them RPBE), the mean absolute error was 0.41 eV (46% of the mean size) in rev-vdW-DF2, 0.50 (55%) in r²SCAN+rVV10, 0.35 (39%) in optB88-vdW and 0.16 (18%) in RPBE. On average rev-vdW-DF2 put the 7 from the gas 0.56 eV (77%) too low, the 5 splittings on the surface 0.29 eV (31%) too low and the 3 recombinations 0.28 eV (22%) too high. In rev-vdW-DF2, 29 differences between them of over 0.2 eV (0.87 on average) were 58% off, and 86% had the right sign. So rev-vdW-DF2 missed our pass mark (0.2 eV and 25%, with differences under 50% off and 85% right in sign). RPBE met it. Trends between faces are barely tested. No measured case had a halogen, a precursor or a large ligand, or was on Mo or a silicide.", "In all 26 whole reactions that were checked against tabulated enthalpies (of metal halides, carbonyls and RuO₄), all four methods put the way from the gaseous precursor to the film too far uphill, by a mean 1.6 to 1.9 eV a molecule (47% to 57% of the mean size). Their spread doesn't show this error, and how it's shared among the steps is unknown.", "A random 162 steps were searched again on PET-MAD alone, about three times as hard and from another seed. In rev-vdW-DF2 its top was over 0.1 eV lower (about 14% of a typical barrier) in 24, and that much higher in 11. Only 10 of the lower ones were converged saddles that lead to the products, and those were at most 0.5 eV lower.", "As a test of the program alone, VASP made r²SCAN+rVV10 single points on the same structures for 1099 steps of smaller fragments without spin. Its barriers differed from our DFT code's by a mean 0.004 eV (0.6% of their mean size), and by at most 0.03."], "outcome": "The top is a saddle that was converged on DFT's forces, with a negative curvature along its mode. DFT relaxations from its two sides gave the structures before and after it. Those could stop at 0.05 eV/Å, so either may be a shelf and no true minimum. The Hf–O distance is already 2.87 Å in the minimum before this saddle, which is past what counts as a bond. DFT also followed that first stretch, and its top lies 0.05 eV lower in rev-vdW-DF2, though that is no converged saddle.", "top_above_the_reactants_eV": {"rev-vdW-DF2": 0.07, "r²SCAN+rVV10": 0.08, "optB88-vdW": 0.07, "RPBE": 0.09, "range": "0.02 eV, of values near zero (0.01 eV without RPBE)"}, "reaction_energy_eV": {"rev-vdW-DF2": -0.45, "r²SCAN+rVV10": -0.54, "optB88-vdW": -0.42, "RPBE": -0.39, "range": "0.15 eV, 33% of their mean size (0.12 eV without RPBE)", "signs": "agree"}, "rates": {"about": "By transition-state theory, at kT/h over the highest in free energy of the top and the two sides, with no tunnelling, diffusion or count of equivalent paths. Where two fragments meet, a constant is per site, and is to be multiplied by both coverages. The adsorbate's atoms vibrate harmonically on a rigid slab, with imaginary modes and those under 50 cm⁻¹ raised to that, which understates the entropy of what is loosely bound.", "°C": [200, 300, 400], "forward": {"rev-vdW-DF2_zero_point_change_to_the_top_eV": -0.02, "rev-vdW-DF2_prefactor_over_the_top_at_300_°C_per_s": "1.5e+12", "log10_rate_constant_per_s": {"rev-vdW-DF2": [11.6, 11.7, 11.8], "r²SCAN+rVV10": [11.6, 11.7, 11.8], "optB88-vdW": [11.7, 11.8, 11.8], "RPBE": [11.4, 11.6, 11.7], "range": [0.3, 0.2, 0.1], "range_without_RPBE": [0.1, 0.1, 0.0]}}, "backward": {"rev-vdW-DF2_zero_point_change_to_the_top_eV": 0.05, "rev-vdW-DF2_prefactor_over_the_top_at_300_°C_per_s": "8.8e+11", "log10_rate_constant_per_s": {"rev-vdW-DF2": [5.8, 6.9, 7.6], "r²SCAN+rVV10": [4.8, 6.0, 6.9], "optB88-vdW": [6.2, 7.2, 7.9], "RPBE": [6.2, 7.2, 7.9], "range": [1.4, 1.2, 1.0], "range_without_RPBE": [1.4, 1.2, 1.0]}}}, "in_rev-vdW-DF2": {"apart": {"Hf(CH3OH)(MeCp)2N*": "Hf to 4 Hf and 1 N; C to 1 Hf (×2); O to 1 Hf; N to 1 Hf", "Hf(MeCp)2N*": "Hf to 4 Hf and 1 N; C to 1 Hf (×3); N to 1 Hf", "CH3OH*": "O to 1 Hf"}, "along_the_path": {"before": {"eV_against_the_top_on_the_structures_mesh": -0.05, "parting_Hf1–O32_Å": 2.87, "bonded": "Hf to 4 Hf and 1 N; C to 1 Hf (×2); O to 1 Hf; N to 1 Hf"}, "top": {"eV_against_the_top_on_the_structures_mesh": 0.0, "parting_Hf1–O32_Å": 3.48, "bonded": "Hf to 4 Hf and 1 N; C to 1 Hf (×2); H to 1 Hf; O to 1 Hf; N to 1 Hf"}, "after": {"eV_against_the_top_on_the_structures_mesh": -0.29, "parting_Hf1–O32_Å": 4.79, "bonded": "Hf to 4 Hf and 1 N; C to 1 Hf (×2); H to 1 Hf; O to 1 Hf; N to 1 Hf"}}, "at_the_top": {"bonds_to_the_slab_Å": {"Hf1–N(s)": [2.25], "Hf1–Hf(s)": [3.03, 3.28, 3.33, 3.46], "C7–Hf(s)": [2.72], "H8–Hf(s)": [2.33], "C24–Hf(s)": [2.66], "O32–Hf(s)": [2.5], "N34–Hf(s)": [1.98]}, "own_bonds_Å": {"Hf1–C6": 2.61, "C2–C6": 1.49, "Hf1–C7": 2.5, "C6–C7": 1.44, "Hf1–C9": 2.57, "C7–C9": 1.44, "Hf1–C11": 2.63, "C9–C11": 1.4, "Hf1–C13": 2.64, "C6–C13": 1.41, "C11–C13": 1.43, "C15–C19": 1.5, "C19–C20": 1.41, "Hf1–C22": 2.42, "C20–C22": 1.43, "Hf1–C24": 2.84, "C22–C24": 1.45, "C19–C26": 1.42, "C24–C26": 1.44, "C28–O32": 1.44, "Hf1–N34": 1.9}, "bader_charge_e": -1.11, "bader_charges_e": {"Hf1": 1.86, "C2": 0.03, "C6": -0.07, "C7": -0.34, "C9": -0.16, "C11": -0.13, "C13": -0.13, "C15": 0.02, "C19": -0.06, "C20": -0.1, "C22": -0.26, "C24": -0.28, "C26": -0.16, "C28": 0.45, "O32": -1.16, "N34": -1.41}, "work_function_eV": {"clean": 2.87, "with_it": 2.83}, "d_band_centre_of_the_bonded_atoms_when_clean_eV": 1.44, "largest_move_of_a_slab_atom_Å": 0.35, "wavenumbers_cm-1": "33i 57 71 77 81 86 93 108 119 126 127 129 135 138 158 160 163 173 182 212 230 245 266 299 307 333 340 342 574 590 600 601 611 619 623 646 667 700 720 737 741 789 798 836 836 855 877 925 939 953 964 971 975 982 1005 1014 1020 1027 1033 1064 1069 1129 1171 1190 1207 1222 1303 1326 1327 1332 1351 1364 1366 1373 1394 1399 1414 1425 1434 1438 1439 1452 1476 1477 2884 2886 2933 2939 2941 2952 2993 2998 3002 3004 3018 3027 3055 3092 3117 3125 3142 3154", "structure_Å": "Hf1 0.00 0.00 2.31; C2 -0.45 3.40 3.44; H3 -0.70 3.79 4.43; H4 -1.38 3.08 2.94; H5 0.00 4.23 2.86; C6 0.50 2.25 3.54; C7 1.56 1.93 2.63; H8 2.01 2.69 1.97; C9 2.29 0.81 3.17; H10 3.19 0.38 2.73; C11 1.62 0.39 4.34; H12 1.89 -0.44 4.97; C13 0.52 1.27 4.56; H14 -0.19 1.21 5.38; C15 0.98 -5.20 3.69; H16 1.47 -5.20 4.67; H17 0.35 -6.10 3.62; H18 1.77 -5.32 2.92; C19 0.16 -3.96 3.49; C20 0.25 -2.76 4.22; H21 0.91 -2.61 5.08; C22 -0.71 -1.82 3.74; H23 -1.20 -1.07 4.37; C24 -1.39 -2.46 2.62; H25 -2.40 -2.15 2.32; C26 -0.87 -3.80 2.53; H27 -1.40 -4.63 2.04; C28 3.56 -2.44 3.11; H29 3.44 -1.65 3.87; H30 3.65 -3.42 3.61; H31 4.47 -2.25 2.52; O32 2.46 -2.45 2.19; H33 1.63 -2.69 2.70; N34 -1.70 0.84 2.16; Hf(s) 2.13 -1.38 -0.04; Hf(s) -1.04 -2.16 0.00; Hf(s) -1.91 1.05 0.20; Hf(s) 1.31 1.83 -0.08; N(s) 0.13 -0.15 0.07"}}, "notes": ["Whatever has over nine atoms other than H is in a wider cell than the rest. Each energy is taken against its own cell's clean slab."], "doubts": ["Some of these results are doubtful; see the notes after them."], "notes_on_the_results": {"doubts": ["Hf(MeCp)2N* has a ring that lies on the slab, and holds its Hf by only one carbon, so it's well on the way to splitting."]}, "run_times": ["a search for a fragment's poses with the learned potential PET-MAD (154 atoms): 1,941 s on 16 vCPUs (Intel Xeon).", "a search for a step's saddles with the learned potential PET-MAD, 2 runs (154 atoms): 4,577 to 4,639 s each on 16 vCPUs (AMD EPYC).", "rev-vdW-DF2 search for a saddle and its ends in our DFT code, with the learned potential PET-MAD choosing the steps, 4 runs (154 atoms): 542 to 13,208 s each on 16 vCPUs (AMD EPYC, Intel Xeon).", "rev-vdW-DF2 relaxation of a slab in our DFT code (120 atoms): 125 s on 16 vCPUs (AMD EPYC).", "a run of our DFT code that needed more memory, 2 runs (120 to 154 atoms): 345 to 625 s each on 16 vCPUs (AMD EPYC, Intel Xeon).", "rev-vdW-DF2 single point on a slab in our DFT code, with a search for lower electronic states, 2 runs (120 to 154 atoms): 1,102 to 1,506 s each on 32 vCPUs (Intel Xeon).", "r²SCAN+rVV10 single point on a slab in our DFT code, with a search for lower electronic states, 2 runs (120 to 154 atoms): 994 to 1,096 s each on 16 vCPUs (Intel Xeon).", "optB88-vdW single point on a slab in our DFT code, with a search for lower electronic states, 2 runs (120 to 154 atoms): 198 to 323 s each on 16 vCPUs (AMD EPYC, Intel Xeon).", "RPBE single point on a slab in our DFT code, with a search for lower electronic states, 2 runs (120 to 154 atoms): 199 to 226 s each on 16 vCPUs (Intel Xeon).", "rev-vdW-DF2 single point on a slab in our DFT code, with a search for lower electronic states (120 atoms): 122 s on 16 vCPUs (AMD EPYC).", "searches for saddles and their ends with a learned potential, and not DFT (154 atoms): 22 s on one shared H100.", "rev-vdW-DF2 force constants of an adsorbate by finite differences in our DFT code, 6 runs (154 atoms): 1,616 to 3,642 s each on 16 vCPUs (Intel Xeon)."]}